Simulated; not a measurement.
{"formula": "TlPbLaBr6", "space_group": "P-31c", "property": "electric field gradients and quadrupole couplings", "method": {"name": "r²SCAN+rVV10", "program": "dft", "known_error": "In our tests on 74 crystals, 83 quadrupole couplings of various elements lay typically 10% from the measured ones, and within 25% four times in five, though small ones can be far off."}, "notes": ["The gradients are for atoms at rest. Vzz is the tensor's principal value of largest size. A coupling is the size of eQVzz/h, for the isotope's tabulated quadrupole moment Q (Stone, IAEA, INDC(NDS)-0833, 2021).", "Spin–orbit coupling is left out, which can move the gradients at and beside Tl and Pb. In our tests it moved some heavy elements' by next to nothing, and Bi's in Bi₂Se₃ by over half.", "We haven't compared a gradient at Tl and Pb with measurement, so the known error doesn't cover it.", "The remaining notes are on the crystal's structure and ground state.", "Without spin–orbit coupling, the gap in r²SCAN+rVV10 of a halide of Tl or Pb is typically about 10% too narrow.", "With spin–orbit coupling a gap in r²SCAN+rVV10 is usually too narrow, so it needn't be nearer the real one than the gap without."], "values": {"sites": {"Tl": {"Vzz_1e21_V_per_m2": 2.76, "asymmetry": 0.0}, "Pb": {"Vzz_1e21_V_per_m2": 2.07, "asymmetry": 0.0}, "La": {"Vzz_1e21_V_per_m2": 1.33, "asymmetry": 0.0, "isotope": "139La", "quadrupole_coupling_size_MHz": 6.62, "highest_NQR_line_MHz": 1.42}, "Br": {"Vzz_1e21_V_per_m2": -10.2, "asymmetry": 0.74, "Vzz_axis": "at 79° to its shortest bond (to La)", "isotope": "79Br", "quadrupole_coupling_size_MHz": 76.3, "highest_NQR_line_MHz": 41.5}}}, "structure": {"cell": {"a": 7.723, "c": 13.459}, "sites": [["Tl", "2b", 0, 0, 0], ["Pb", "2c", "1/3", "2/3", 0.25], ["La", "2d", "2/3", "1/3", 0.25], ["Br", "12i", 0.0072, 0.367, 0.6255]], "relaxed_in": "r²SCAN+rVV10", "starting_structure": "a calculated one from the Alexandria database"}, "ground_state": {"method": "r²SCAN+rVV10", "program": "dft", "energy_above_hull_meV_per_atom": 80, "magnetic_order": "none"}, "notes_on_the_results": {"notes": ["By Löwdin's projections, Br's p orbital along the axis of Vzz holds 1.88 electrons, and the two across it 1.75 each on average. These counts move charge from anions to cations, so they compare only between sites with like neighbours, and to about 0.03 electron. In our tests an imbalance of under 0.2 electron followed the gradient poorly."]}, "run_times": {"this_property": ["r²SCAN+rVV10 single point with electric field gradients (18 atoms, 75 k-points): 14 s on 16 vCPUs (Intel Xeon).", "r²SCAN+rVV10 single point (18 atoms, 75 k-points): 11 s on 16 vCPUs (AMD EPYC).", "Together these used 6.7 vCPU-minutes."]}}